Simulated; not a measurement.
{"title": "PHC(CH₃)₃* → PC(CH₃)₃* + H*, at the two atoms of one dimer (Si–PHC(CH₃)₃ and Si–H) on Si(001)-2×1", "sort": "decomposition of an adsorbed fragment", "process": "epitaxy on Si from the vapour, or its doping, pretreatment or contamination", "equation": "PHC(CH₃)₃* → PC(CH₃)₃* + H*", "surface": "Si(001)-2×1: rows of dimers, eight to a cell. It is clean but for the reacting site. The site is the two atoms of one dimer (Si and Si), of which the first bears PHC(CH₃)₃ and the second H. In the equation, * marks a group on the surface.", "series": [{"series": "decomposition of an adsorbed fragment, as the reaction changes (crystal: Si; face: (001)-2×1; cover of the other sites: none; site: the two atoms of one dimer; other atom's group: H)", "what_changes": "the reaction", "here": "PHC(CH₃)₃* → PC(CH₃)₃* + H*, at the two atoms of one dimer (Si–PHC(CH₃)₃ and Si–H)"}, {"series": "decomposition of an adsorbed fragment, as the crystal changes (reaction: PHC(CH₃)₃* → PC(CH₃)₃* + H*; face: (001)-2×1; cover of the other sites: none; site: the two atoms of one dimer; other atom's group: H)", "what_changes": "the crystal", "here": "Si, at the two atoms of one dimer (Si–PHC(CH₃)₃ and Si–H)"}, {"series": "decomposition of an adsorbed fragment, as the crystal changes (reaction: PHC(CH₃)₃* → PC(CH₃)₃* + H*; face: (001)-2×1; cover of the other sites: none; other atom's group: H; strain: that of growth on Si; at the two atoms of one dimer (Si–PHC(CH₃)₃ and Si–H))", "what_changes": "the crystal", "here": "Si"}, {"series": "decomposition of an adsorbed fragment, as the site changes (reaction: PHC(CH₃)₃* → PC(CH₃)₃* + H*; crystal: Si; face: (001)-2×1; cover of the other sites: none; other atom's group: H)", "what_changes": "the site", "here": "at the two atoms of one dimer (Si–PHC(CH₃)₃ and Si–H)"}, {"series": "decomposition of an adsorbed fragment, as the top layers change (reaction: PHC(CH₃)₃* → PC(CH₃)₃* + H*; crystal: Si; face: (001)-2×1; cover of the other sites: none; site: the two atoms of one dimer; other atom's group: H)", "what_changes": "the top layers", "here": "the crystal's own, at the two atoms of one dimer (Si–PHC(CH₃)₃ and Si–H)"}], "method": {"slab": "The slab has 7 atomic layers, and was built at the bulk's r²SCAN+rVV10 lattice constants. Its lowest two layers are held, as is the underside's ending of H. The top's reconstruction and cover were chosen, and weren't tested against others. For this record DFT relaxed all but the 64 held atoms of the slab's 160 (Si₁₁₂PC₄H₄₃), in a periodic cell of 15.37 by 15.37 Å at 90° (2.36 nm²) that is 27.5 Å high.", "dft": "Plane-wave PAW DFT in our DFT code, with a cutoff of 510 eV (around which the plane waves fade out), the single k-point (0.25, 0.25), Gaussian smearing of 0.02 eV and a dipole correction. Structures were converged on r²SCAN+rVV10's own forces, to 0.03 eV/Å unless a doubt says otherwise, by our optimiser, in which a learned potential only chooses the next point. Each energy is then a single point with a search for lower electronic states, magnetic ones included. The values in HSE06-D3(BJ), rev-vdW-DF2 and RPBE are such single points on r²SCAN+rVV10's structures, and not those methods' own minima or saddles. RPBE has no dispersion term, so can put a state that dispersion binds, as it does a large adsorbed molecule, far too high.", "search": "Paths were searched with the potential PET-MAD (PET-MAD-S 1.6, learned from r²SCAN without spin), with D3(BJ) added. From 16 choices of reacting atoms it relaxed 110 poses with the bonds half made, tried to climb from 17 of them to saddles, and drove the bonds from 10 other starts, and found 15 paths, repeats included. The choices were of these sorts: the group's H moves to a surface Si atom that is two bonds from its site, and its P atom bonds to a surface Si atom that is bonded to its site; the group's H moves to a surface Si atom that is two bonds from its site, and its P atom bonds to a surface Si atom that is two bonds from its site; the group's H moves to a surface Si atom that is two bonds from its site, and its P atom bonds to a surface Si atom that is three or more bonds from its site; the group's H moves to a surface Si atom that is three or more bonds from its site, and its P atom bonds to a surface Si atom that is bonded to its site; the group's H moves to a surface Si atom that is three or more bonds from its site, and its P atom bonds to a surface Si atom that is two bonds from its site; the group's H moves to a surface Si atom that is three or more bonds from its site, and its P atom bonds to a surface Si atom that is three or more bonds from its site. 4 of the lowest paths were then tried in DFT. The record gives one that runs downhill from the gas if there is one, and otherwise the lowest, preferring those without side reactions. Each saddle has a negative curvature in DFT, and was followed down on both sides. A lower path, or another reaction altogether, may exist.", "zero_point_terms": "They are harmonic, from the vibrations of 10 atoms at and around the reacting bonds, with all the others held. Each is for r²SCAN+rVV10's own states, and needn't suit a method whose value is between others.", "warnings": "The optimiser's points go through the program's interface for dynamics, which can warn of a trajectory's energy whenever the search jumps to an unrelated structure. A real change of electronic state at a given structure shows against its single point, and is then listed as a doubt."}, "known_errors": ["This sort of step missed our check against measurements. Against a barrier that we estimated from the measured lifetime of SiH₃ on Si(001) and an assumed prefactor, with zero-point terms added and the lowest of our mechanisms, r²SCAN+rVV10 was 0.34 eV too low (36% of its size). On the same structures the error was 0.34 eV (37%) in HSE06-D3(BJ), 0.53 eV (56%) in rev-vdW-DF2, 0.40 eV (43%) in RPBE.", "In 94 random steps of this kind, a second search with two to four times the tries found a path more than 0.1 eV lower, or one with no barrier, in 6, where barriers averaged 1.0 eV. Six slower ones hadn't ended, and neither search can find a mechanism that wasn't among its routes.", "On our structures, mostly of non-metals, VASP's single points repeated 133 of r²SCAN+rVV10's barriers to 0.008 eV on average (1% of their mean size), and 159 reaction energies to 0.012 eV (1%). A finer k-mesh moved such values by under 0.01 eV on average (under 1%), and by 0.17 eV at most.", "Energies are electronic ones, extrapolated to no smearing, with no zero-point, thermal or entropy terms and no spin–orbit coupling. They hold for this slab and coverage, and the slab's size wasn't varied for this case."], "doubts": ["Some of these results are doubtful; see the notes after them."], "reacting_bonds": {"site_and_mechanism": "the group's H moves to a surface Si atom that is three or more bonds from its site, and its P atom bonds to a surface Si atom that is two bonds from its site", "bonds_to_form": ["H160–Si8", "P146–Si7"], "bonds_to_break": ["P146–H160"]}, "outcome": "Two saddles were found on the path.", "values": [{"quantity": "barrier", "definition": "The energy of saddle 2 less that of the surface before the step. It's the path's largest rise from a minimum to a later saddle.", "eV": {"r²SCAN+rVV10": 0.93, "HSE06-D3(BJ)": 1.12, "rev-vdW-DF2": 0.91, "RPBE": 0.73}, "agreement": "The slab's 3 methods with dispersion span 0.21 eV, or 23% of r²SCAN+rVV10's value.", "zero_point_term_to_add_eV": {"r²SCAN+rVV10": -0.09}}, {"quantity": "reverse barrier", "definition": "The energy of saddle 2 less that of the path's end. It's the largest such rise on the way back from the path's end.", "eV": {"r²SCAN+rVV10": 1.3, "HSE06-D3(BJ)": 1.38, "rev-vdW-DF2": 1.22, "RPBE": 1.02}, "agreement": "The slab's 3 methods with dispersion span 0.16 eV, or 12% of r²SCAN+rVV10's value.", "zero_point_term_to_add_eV": {"r²SCAN+rVV10": -0.08}}, {"quantity": "reaction energy", "definition": "The energy of the path's end less that of the surface before the step. It's negative where the step releases energy. The product is the minimum in which this path ends, and may not be the lowest.", "eV": {"r²SCAN+rVV10": -0.37, "HSE06-D3(BJ)": -0.27, "rev-vdW-DF2": -0.31, "RPBE": -0.29}, "agreement": "The slab's 3 methods with dispersion agree on the sign, and span 0.10 eV, or 27% of r²SCAN+rVV10's value. RPBE, without dispersion, has the same sign as r²SCAN+rVV10.", "zero_point_term_to_add_eV": {"r²SCAN+rVV10": -0.01}}, {"quantity": "reaction energy to the lowest product found", "definition": "The same equation's energy, to the lowest product of a separate search over sites and conformers, which a learned potential proposed and DFT relaxed. No path to that product was calculated. This case's series take this value. Its route or site, before it relaxed: the group's H moves to a surface Si atom that is three or more bonds from its site, and its P atom bonds to a surface Si atom that is two bonds from its site. In it Si15 is bonded to P146, Si27, Si16 and Si31; Si16 is bonded to H160, Si28, Si32 and Si15; P146 is bonded to C147, Si15 and Si11; H160 is bonded to Si16.", "eV": {"r²SCAN+rVV10": -0.67, "HSE06-D3(BJ)": -0.57, "rev-vdW-DF2": -0.57, "RPBE": -0.74}, "agreement": "The slab's 3 methods with dispersion agree on the sign, and span 0.10 eV, or 15% of r²SCAN+rVV10's value. RPBE, without dispersion, has the same sign as r²SCAN+rVV10."}], "rate_constants": {"about": "log₁₀ of rates in s⁻¹ over one saddle at one site, by harmonic transition-state theory. Each takes its method's energies, and r²SCAN+rVV10's quantum vibrations of the atoms that the zero-point terms cover, with those under 50 cm⁻¹ raised to that. The spread is that of the methods with dispersion. It isn't the whole error, since tunnelling, other paths, anharmonic motion and the other atoms' entropy are left out. None is given where a barrier is too low for the theory, or from a molecule that the method binds by under 3kT. They haven't been checked against measurements, and aren't rates of growth or etching.", "tables": [{"of": "From the surface before the step over saddle 2.", "rates": [{"celsius": 400, "log10_per_second": {"r²SCAN+rVV10": 6.4, "HSE06-D3(BJ)": 5.0, "rev-vdW-DF2": 6.5, "RPBE": 7.8}, "spread_in_decades": 1.5}, {"celsius": 600, "log10_per_second": {"r²SCAN+rVV10": 7.8, "HSE06-D3(BJ)": 6.8, "rev-vdW-DF2": 8.0, "RPBE": 9.0}, "spread_in_decades": 1.2}, {"celsius": 800, "log10_per_second": {"r²SCAN+rVV10": 8.8, "HSE06-D3(BJ)": 7.9, "rev-vdW-DF2": 8.9, "RPBE": 9.7}, "spread_in_decades": 1.0}, {"celsius": 1000, "log10_per_second": {"r²SCAN+rVV10": 9.4, "HSE06-D3(BJ)": 8.7, "rev-vdW-DF2": 9.5, "RPBE": 10.2}, "spread_in_decades": 0.8}]}, {"of": "Backwards from the path's end over saddle 2.", "rates": [{"celsius": 400, "log10_per_second": {"r²SCAN+rVV10": 3.9, "HSE06-D3(BJ)": 3.3, "rev-vdW-DF2": 4.5, "RPBE": 6.0}, "spread_in_decades": 1.2}, {"celsius": 600, "log10_per_second": {"r²SCAN+rVV10": 6.0, "HSE06-D3(BJ)": 5.5, "rev-vdW-DF2": 6.5, "RPBE": 7.6}, "spread_in_decades": 1.0}, {"celsius": 800, "log10_per_second": {"r²SCAN+rVV10": 7.4, "HSE06-D3(BJ)": 7.0, "rev-vdW-DF2": 7.8, "RPBE": 8.7}, "spread_in_decades": 0.8}, {"celsius": 1000, "log10_per_second": {"r²SCAN+rVV10": 8.3, "HSE06-D3(BJ)": 8.0, "rev-vdW-DF2": 8.6, "RPBE": 9.4}, "spread_in_decades": 0.6}]}]}, "notes": ["HSE06-D3(BJ)'s values are less sure, since the program warned of the surface before the step, saddle 1, saddle 2 and the path's end (dispersion reference change)."], "states": {"about": "All of these are r²SCAN+rVV10's, unless a key names another method. An atom's number is its place in the cell, and a bonded neighbour is any atom within about 1.3 times the sum of the covalent radii, which at a saddle can be a mere contact. Energies count from the surface before the step, with any arriving gas far away. An imaginary wavenumber is from DFT's curvature along a direction that the optimiser's model gave, so its size is a lower limit. Stiff vibrations are the harmonic ones above 1300 cm⁻¹, of the atoms around the reacting bonds alone. Bader's charges are left out where their basins were doubtful, and on a slab with covalent bonds between like atoms, where their signs can mislead. Löwdin's are on another scale, and are too positive by the electrons that their orbitals miss, as their mean shows. A slab's gap and edges are those of the whole thin slab at its k-points, surface states and underside included, so they aren't the material's own. Those points omit Γ, so they can overstate even the slab's gap, and serve only to compare states. The dipole is the whole cell's, and is positive where its positive end is on top.", "in_order": [{"state": "the surface before the step", "is": "a minimum", "energy_eV": 0.0, "lengths_Å": {"H160–Si8": 4.35, "P146–Si7": 5.0, "P146–H160": 1.42}, "stiff_vibrations_per_cm": [2352], "bonded_neighbours_Å": {"Si7": "Si8 2.32, Si19 2.33, Si23 2.33", "Si8": "Si7 2.32, Si20 2.38, Si24 2.39", "P146": "H160 1.42, C147 1.89, Si11 2.26", "H160": "P146 1.42"}, "loewdin_charges_e": {"Si7": 0.22, "Si8": -0.14, "P146": 0.15, "H160": 0.02, "mean of all atoms": 0.04}, "gap_eV": {"r²SCAN+rVV10": 0.64, "HSE06-D3(BJ)": 1.02}, "band_edges_from_the_vacuum_eV": {"r²SCAN+rVV10": {"highest_filled": -5.17, "lowest_empty": -4.53}, "HSE06-D3(BJ)": {"highest_filled": -5.35, "lowest_empty": -4.33}}, "dipole_e_Å": -0.06}, {"state": "the path's start", "is": "a minimum", "energy_eV": 0.0, "lengths_Å": {"H160–Si8": 5.88, "P146–Si7": 4.55, "P146–H160": 1.42}}, {"state": "saddle 1", "is": "a saddle", "energy_eV": 0.39, "lengths_Å": {"H160–Si8": 3.94, "P146–Si7": 3.03, "P146–H160": 1.42}, "angles_deg": {"P146–H160–Si8": 80, "H160–P146–Si7": 116}, "imaginary_wavenumber_per_cm": 69, "stiff_vibrations_per_cm": [2365], "bonded_neighbours_Å": {"Si7": "Si23 2.34, Si8 2.39, Si19 2.39", "Si8": "Si24 2.39, Si20 2.39, Si7 2.39", "P146": "H160 1.42, C147 1.88, Si11 2.30", "H160": "P146 1.42"}, "loewdin_charges_e": {"Si7": 0.2, "Si8": -0.17, "P146": 0.27, "H160": 0.03, "mean of all atoms": 0.04}, "gap_eV": {"r²SCAN+rVV10": 0.62, "HSE06-D3(BJ)": 1.0}, "dipole_e_Å": 0.23}, {"state": "intermediate 1", "is": "a minimum", "energy_eV": 0.24, "lengths_Å": {"H160–Si8": 3.36, "P146–Si7": 2.43, "P146–H160": 1.42}}, {"state": "saddle 2", "is": "a saddle", "energy_eV": 0.93, "lengths_Å": {"H160–Si8": 1.81, "P146–Si7": 2.32, "P146–H160": 1.75}, "angles_deg": {"P146–H160–Si8": 118, "H160–P146–Si7": 80}, "imaginary_wavenumber_per_cm": 950, "bonded_neighbours_Å": {"Si7": "Si23 2.32, Si8 2.37, Si19 2.39, P146 2.32", "Si8": "H160 1.81, Si24 2.37, Si7 2.37, Si20 2.39", "P146": "H160 1.75, C147 1.87, Si7 2.32, Si11 2.36", "H160": "P146 1.75, Si8 1.81"}, "loewdin_charges_e": {"Si7": 0.05, "Si8": -0.04, "P146": 0.33, "H160": 0.0, "mean of all atoms": 0.04}, "gap_eV": {"r²SCAN+rVV10": 0.56, "HSE06-D3(BJ)": 0.92}, "dipole_e_Å": 0.34}, {"state": "the path's end", "is": "a minimum", "energy_eV": -0.37, "lengths_Å": {"H160–Si8": 1.49, "P146–Si7": 2.4, "P146–H160": 3.56}, "stiff_vibrations_per_cm": [2167], "bonded_neighbours_Å": {"Si7": "Si23 2.33, Si8 2.40, Si19 2.46, P146 2.40", "Si8": "H160 1.49, Si24 2.35, Si20 2.35, Si7 2.40", "P146": "C147 1.89, Si11 2.37, Si7 2.40", "H160": "Si8 1.49"}, "loewdin_charges_e": {"Si7": 0.06, "Si8": 0.17, "P146": 0.1, "H160": -0.04, "mean of all atoms": 0.04}, "gap_eV": {"r²SCAN+rVV10": 0.63, "HSE06-D3(BJ)": 1.01}, "dipole_e_Å": 0.04}]}, "structures": {"about": "Positions in Å of the reacting groups and the atoms that hold them, with the vacuum along +z. The slab is periodic in its plane, so two bonded atoms may be printed a cell apart. The minima and saddles are r²SCAN+rVV10's.", "the path's start": "Si7 8.74 3.82 14.55; Si8 10.96 3.86 15.23; Si11 8.49 7.68 15.05; Si19 7.80 1.81 13.83; Si20 11.44 2.02 13.80; Si23 7.81 5.81 13.77; Si24 11.42 5.71 13.79; P146 8.10 7.42 17.26; C147 6.28 7.75 17.60; H160 8.62 8.70 17.61", "saddle 1": "Si7 8.65 3.97 14.77; Si8 10.98 3.92 15.30; Si11 8.53 7.53 14.92; Si19 7.79 1.91 13.92; Si20 11.43 2.08 13.85; Si23 7.85 5.78 13.52; Si24 11.43 5.68 13.75; P146 8.10 6.19 16.75; C147 6.63 6.81 17.75; H160 9.14 6.48 17.67", "saddle 2": "Si7 8.40 3.98 14.82; Si8 10.76 3.91 15.10; Si11 8.50 7.43 14.99; Si19 7.77 1.87 13.90; Si20 11.46 2.00 13.85; Si23 7.84 5.78 13.46; Si24 11.42 5.73 13.73; P146 8.62 5.60 16.47; C147 7.85 5.52 18.17; H160 10.22 4.89 16.53", "the path's end": "Si7 8.39 4.11 15.02; Si8 10.79 3.92 14.97; Si11 8.50 7.40 15.00; Si19 7.78 1.98 13.96; Si20 11.43 1.99 13.79; Si23 7.87 5.76 13.47; Si24 11.46 5.77 13.69; P146 8.33 5.79 16.73; C147 6.66 5.94 17.59; H160 11.35 3.95 16.36"}, "notes_on_the_results": {"doubts": ["The program warned of the lowest product in HSE06-D3(BJ) (dispersion reference change)."]}, "run_times": ["relaxations with the learned potential PET-MAD and D3(BJ) (160 atoms): 89 s on 8 vCPUs (AMD EPYC).", "r²SCAN+rVV10 relaxation in our DFT code, with the learned potential PET-MAD choosing the steps, 10 runs (160 atoms): 115 to 321 s each on 16 vCPUs (AMD EPYC, Intel Xeon).", "r²SCAN+rVV10 single point in our DFT code, with a search for lower electronic states, 15 runs (160 atoms): 187 to 681 s each on 16 vCPUs (AMD EPYC, Intel Xeon).", "search for the step's paths with the learned potential PET-MAD and D3(BJ) (160 atoms): 3,408 s on 16 vCPUs (AMD EPYC).", "r²SCAN+rVV10 search for saddles and their ends in our DFT code, with the learned potential PET-MAD choosing the steps (160 atoms): 2,146 s on 16 vCPUs (AMD EPYC).", "rev-vdW-DF2 single point in our DFT code, with a search for lower electronic states, 2 runs (160 atoms): 97 to 128 s each on 16 vCPUs (AMD EPYC).", "RPBE single point in our DFT code, with a search for lower electronic states, 2 runs (160 atoms): 76 to 205 s each on 16 vCPUs (AMD EPYC, Intel Xeon).", "HSE06-D3(BJ) single point in our DFT code, with a search for lower electronic states (160 atoms): 25 s on one H200.", "rev-vdW-DF2 single points on 3 structures in our DFT code, with a search for lower electronic states (160 atoms): 925 s on 16 vCPUs (Intel Xeon).", "RPBE single points on 3 structures in our DFT code, with a search for lower electronic states (160 atoms): 218 s on 16 vCPUs (AMD EPYC).", "HSE06-D3(BJ) single points on 3 structures in our DFT code, with a search for lower electronic states (160 atoms): 5,048 s on 16 vCPUs (Intel Xeon).", "r²SCAN+rVV10 force constants by finite differences in our DFT code, 4 runs (160 atoms): 724 to 1,287 s each on 16 vCPUs (AMD EPYC, Intel Xeon).", "search for the lowest product with the learned potential PET-MAD and D3(BJ) (160 atoms): 889 s on 16 vCPUs (AMD EPYC).", "HSE06-D3(BJ) single point in our DFT code, with a search for lower electronic states (160 atoms): 685 s on 16 vCPUs (AMD EPYC)."]}